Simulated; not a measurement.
{"formula": "Ga7AlSb8", "space_group": "F-43m", "property": "core-level binding energy in X-ray photoemission", "of": {"line": "Ga 2p3/2"}, "method": {"name": "HSE06 without the valence electrons' spin–orbit coupling, with a core electron taken out of one atom in a supercell of 64 atoms, and the valence electrons relaxed (ΔSCF)", "program": "dft", "known_error": "In our tests without moments, this calculation in HSE06 put 15 measured lines of elements past Ti too low by 0.4 to 2.8 eV, so only differences between one element's crystals should be set against measurements."}, "notes": ["The hole leaves the supercell charged. The DFT code adds 0.12 eV for its periodic images, with the electrons' permittivity of 14.4 that it gives in r²SCAN.", "Counted from the valence band's top, an energy tells as much of that top as of the atom's charge, and a spectrum that is counted from the Fermi level would lie higher.", "If the valence band's top is mainly of the p states of Sb, spin–orbit coupling would raise it, and the energy with it, by tenths of an eV.", "The sites of Ga are numbered as the structure lists them, and a value without a site is the mean over its atoms.", "The energies are the calculation's own, with no measured line to set their scale. In the supercell, the DFT code's search for a lower state of the electrons was off. Satellites, vibrations and surfaces are left out.", "The remaining notes are on the crystal's structure and ground state.", "Without spin–orbit coupling, a narrow gap in r²SCAN+rVV10 of a compound of Sb, Te, Hg or Tl can be too wide as well as too narrow.", "With spin–orbit coupling a gap in r²SCAN+rVV10 is usually too narrow, so it needn't be nearer the real one than the gap without."], "values": {"binding_energy_from_the_valence_band_top_eV": 1113.89, "binding_energy_from_the_valence_band_top_by_site_eV": {"Ga1": 1113.88, "Ga2": 1113.89}, "counted_from": "the valence band's top"}, "structure": {"cell": {"a": 12.222}, "sites": [["Ga", "4a", 0, 0, 0], ["Ga", "24g", 0.0002, 0.25, 0.25], ["Al", "4b", 0.5, 0.5, 0.5], ["Sb", "16e", 0.3746, 0.3746, 0.3746], ["Sb", "16e", 0.875, 0.875, 0.875]], "relaxed_in": "r²SCAN+rVV10", "starting_structure": "an ordered model of a disordered alloy, made by putting other elements into a structure from the Materials Project or the Crystallography Open Database and relaxing it with the learned potential PET-OMat"}, "ground_state": {"method": "r²SCAN+rVV10", "program": "dft", "energy_above_hull_meV_per_atom": 1, "magnetic_order": "none"}, "notes_on_the_results": {"notes": ["The same calculation in plain r²SCAN gives a mean of 1119.45 eV. Part of that difference is the core's own, and alike in all of the element's crystals."]}, "run_times": {"this_property": ["HSE06 single point (16 atoms, 16 k-points): 23 s on 16 vCPUs (AMD EPYC).", "r²SCAN DFPT permittivity and Born charges with their ground state (16 atoms, 4×4×4 k-mesh, 7×7×7 k-mesh for the density and further k-points of its own for the field's response): 90 s on 16 vCPUs (Intel Xeon).", "pydefect, image-charge correction: 2 s on 4 vCPUs (AMD EPYC).", "HSE06 ΔSCF core-level binding energy from a ground state and a spin-polarised core-hole run, 2 runs (64 atoms, 4 k-points): 22 to 27 min each on 32 vCPUs.", "r²SCAN+rVV10 single point (16 atoms, 16 k-points): 9 s on 4 vCPUs (AMD EPYC).", "r²SCAN single point (16 atoms, 16 k-points): 7 s on 4 vCPUs (AMD EPYC).", "r²SCAN ΔSCF core-level binding energy from a ground state and a spin-polarised core-hole run, 2 runs (64 atoms, 4 k-points): 70 s to 1.8 min each on 16 vCPUs (AMD EPYC).", "Together these used 27 vCPU-hours."]}}